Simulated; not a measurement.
{"reaction": "Ca(OEt)2 → Ca(OH)(OEt) + C2H4", "what": "Loss of an alkene from OEt in diethoxocalcium, in the gas", "ligands": {"OEt": "ethoxo", "OH": "hydroxo"}, "about": "Each species is calculated as one uncharged molecule in vacuum, in its lowest form found, whatever its form in a real solid, liquid or vapour. Molecules are chosen to fill series, and some have never been made.", "series": ["Loss of an alkene from OEt in M(OEt)2, in the gas", "Loss of an alkene from X in CaX2, in the gas"], "method": {"program": "The DFT code, in Gaussian basis sets, with all electrons and scalar relativity (X2C).", "structures": "Shapes, conformers and spins were searched with the learned potential OrbMol-v2. The lowest few of each spin were then relaxed in PBE0-D3(BJ), which also gave the harmonic vibrations. That used x2c-TZVPPall on C and H, and the energies' basis on other atoms.", "energies": "Single points on those structures, each with a search for lower electronic states, in x2c-TZVPPall (quadruple zeta from K on) with added diffuse functions, and with no counterpoise correction. Open shells are unrestricted, and so is a singlet where that lowers it. Each species has the spin that is lowest in ωB97M-V, which is the main method. ωB97M(2) is a double hybrid.", "CCSD(T)": "On restricted Hartree–Fock orbitals, in x2c-TZVPPall, plus MP2's change on going to x2c-QZVPPall with added diffuse functions. Hf to Hg instead have cc-pwCVTZ-PP and cc-pwCVQZ-PP, with core potentials. The valence is correlated, with any shells just under it, and the rest is frozen. It isn't extrapolated to a complete basis.", "thermal_terms": "An ideal gas at 1 bar, of rigid rotors with PBE0-D3(BJ)'s unscaled harmonic vibrations. The entropy of modes under about 100 cm⁻¹ is damped by Grimme's formula. Only one conformer counts, so entropies and free energies of floppy molecules are rough. All the methods share these terms, and the spin–orbit shift.", "charges_and_bond_orders": "Intrinsic charges and spin populations come from the DFT code's own form of intrinsic atomic orbitals, and bond orders are Wiberg–Mayer indices in similar orbitals.", "spin_orbit_coupling": "Only degenerate radicals' first-order lowering is counted, from their PBE0 orbitals, or for a free atom from the DFT code's built-in PBE atom."}, "check_against_measurements": "This kind of step is unchecked, as the check had no such case. On 16 measured enthalpies of reductive elimination (of H2, CH4, SiH4 or a halogen, mostly from groups 13 and 14), ωB97M-V is off by a mean of 11 kJ/mol (3.7%), and passes the marks that were set beforehand.", "check_of_the_search": "Of 139 random reactions that were searched again, with 2.5 times the effort and other random starts, 0 of 263 species and 2 of 32 saddles came out over 4 kJ/mol lower. The largest fall in a barrier was 41 kJ/mol (13%). The reaction enthalpies moved by a mean of 0.1 kJ/mol (0.04%). That leaves out 1 whose repeat hadn't ended.", "products_less_reactants": {"enthalpy_at_298_K_kJ_per_mol": {"ωB97M-V": 54.5, "PBE0-D3(BJ)": 70.3, "r²SCAN-D4": 63.8, "ωB97M(2)": 56.6, "CCSD(T)": 52.3}, "agreement": "The 5 values agree on its sign. They span 18 kJ/mol, or 33% of ωB97M-V's.", "its_parts_kJ_per_mol": {"ωB97M-V electronic energy": 66.1, "spin–orbit shift": 0.0, "PBE0-D3(BJ) zero-point energy": -14.6, "heating to 298 K": 3.0}, "PBE0-D3(BJ)_entropy_at_298_K_J_per_mol_K": 144, "ωB97M-V_Gibbs_energy_at_1_bar_kJ_per_mol": {"298 K": 12, "500 K": -20, "700 K": -51}, "D3(BJ)_dispersion's_part_of_PBE0's_value_kJ_per_mol": 5.4}, "barrier": {"path": "One step, in the reactant's spin, in which a hydrogen moves from the alkyl group's second carbon to the ligand's donor atom, whose bond to that group breaks. No other mechanism was searched, and one may be faster.", "search": "It's the lowest found in 40 tries with the learned potential OrbMol-v2, refined in PBE0-D3(BJ). Only the potential's own saddle, which lies close by, was followed downhill to both sides.", "check_against_measurements": "This kind of step is unchecked, as the check had no such case. A check on 9 measured activation energies (of β-hydride elimination from alkyls of B, Al and Ga, and of the decay of SiH4, Si2H6 and GeH4) missed its marks, as only 5 gave a saddle in PBE0. With ωB97M-V added for such saddles, 9 of the same cases give one, and ωB97M-V is off by a mean of 10 kJ/mol (6.3%), and most on Si2H6, whose saddle lies under its products. Its changes between like molecules are 83% off, and too few are clear for a verdict.", "from_the_separate_reactants_to_the_saddle_without_tunnelling": {"enthalpy_at_298_K_kJ_per_mol": {"ωB97M-V": 261.2, "PBE0-D3(BJ)": 257.7, "r²SCAN-D4": 254.7, "ωB97M(2)": 264.9, "CCSD(T)": 263.9}, "agreement": "The 5 values agree on its sign. They span 10 kJ/mol, or 4% of ωB97M-V's.", "its_parts_kJ_per_mol": {"ωB97M-V electronic energy": 278.7, "spin–orbit shift": 0.0, "PBE0-D3(BJ) zero-point energy": -17.9, "heating to 298 K": 0.4}, "PBE0-D3(BJ)_entropy_at_298_K_J_per_mol_K": 4, "ωB97M-V_Gibbs_energy_at_1_bar_kJ_per_mol": {"298 K": 260, "500 K": 260, "700 K": 260}, "D3(BJ)_dispersion's_part_of_PBE0's_value_kJ_per_mol": -1.0}, "saddle_in_PBE0-D3(BJ)": {"imaginary_wavenumber_cm⁻¹": 762, "breaking": [{"bond": "C–H", "length_Å": 1.701, "order": 0.3}, {"bond": "O–C", "length_Å": 1.545, "order": 0.75}], "forming": [{"bond": "O–H", "length_Å": 1.072, "order": 0.55}], "moving_hydrogen's_intrinsic_charge_e": 0.31, "centre's_intrinsic_charge_e": 1.83, "atoms_Å": "Ca 0.000 0.000 0.000; C -0.935 -4.252 0.076; C -1.300 -3.288 -0.962; O -0.712 -1.982 -0.383; H -1.747 -4.661 0.669; H -0.432 -2.659 0.399; H -0.179 -4.986 -0.186; H -2.364 -3.082 -1.088; H -0.817 -3.405 -1.933; C -0.074 3.234 -2.516; C 0.258 3.184 -1.036; O 0.193 1.898 -0.528; H -0.017 4.256 -2.899; H 0.624 2.616 -3.086; H -1.085 2.858 -2.694; H 1.263 3.605 -0.882; H -0.436 3.844 -0.493"}}, "rates": {"method": "Transition-state theory for this one path, with no tunnelling or recrossing. It's capped where the step or its reverse would outrun the collisions of hard spheres 5 Å across. It's the forward rate alone, in the high-pressure limit, so a small molecule at a reactor's pressure can be far slower, and a surface far faster. The rates aren't checked against measurements, and an error of 10 kJ/mol changes one 8-fold at 300 °C. The methods share their entropies, whose error can be tenfold too, and isn't in the spread.", "200 °C": {"log10_of_the_rate_per_s": {"ωB97M-V": -15.7, "PBE0-D3(BJ)": -15.3, "r²SCAN-D4": -15.0, "ωB97M(2)": -16.1, "CCSD(T)": -16.0}, "spread_across_methods_in_powers_of_ten": 1.1, "in_ωB97M-V": {"set_by": "the saddle", "ΔH_kJ_per_mol": 262, "log10_of_the_prefactor_of_exp(−ΔH/RT)_per_s": 13.2}}, "300 °C": {"log10_of_the_rate_per_s": {"ωB97M-V": -10.6, "PBE0-D3(BJ)": -10.3, "r²SCAN-D4": -10.0, "ωB97M(2)": -11.0, "CCSD(T)": -10.9}, "spread_across_methods_in_powers_of_ten": 0.9, "in_ωB97M-V": {"set_by": "the saddle", "ΔH_kJ_per_mol": 262, "log10_of_the_prefactor_of_exp(−ΔH/RT)_per_s": 13.3}}, "400 °C": {"log10_of_the_rate_per_s": {"ωB97M-V": -7.0, "PBE0-D3(BJ)": -6.8, "r²SCAN-D4": -6.5, "ωB97M(2)": -7.3, "CCSD(T)": -7.2}, "spread_across_methods_in_powers_of_ten": 0.8, "in_ωB97M-V": {"set_by": "the saddle", "ΔH_kJ_per_mol": 262, "log10_of_the_prefactor_of_exp(−ΔH/RT)_per_s": 13.3}}}, "species": [{"species": "Ca(OEt)2", "name": "diethoxocalcium", "formula": "C4H10CaO2", "spin": "singlet", "starts_relaxed": {"by the learned potential": 32, "by DFT, until clearly higher": 3}, "in_PBE0-D3(BJ)": {"bonds_to_the_centre": [{"ligand": "OEt", "count": 2, "distances_Å": {"Ca–O": 2.025}, "bond_order": 0.35, "relaxed_force_constant_N_per_m": 236, "ligand's_intrinsic_charge_e": -0.95}], "angles_degrees": {"O–Ca–O": [176]}, "centre's_charge_e": {"intrinsic": 1.9, "Bader": 1.63}, "dipole_moment_D": 0.28, "highest_filled_level_eV": -6.49, "orbital_gap_eV": 5.22, "zero_point_energy_kJ_per_mol": 362.8, "entropy_at_298_K_J_per_mol_K": 443, "strongest_harmonic_infrared_bands_[cm⁻¹,km/mol]": [[540, 260], [1203, 819], [2941, 295], [2957, 131], [3109, 191]], "atoms_Å": "Ca 0.000 0.000 0.000; C -2.926 -2.074 2.187; C -3.016 -1.313 0.875; O -1.801 -0.781 0.494; H -3.896 -2.488 2.475; H -2.214 -2.898 2.101; H -2.585 -1.413 2.988; H -3.403 -1.996 0.100; H -3.774 -0.520 0.981; C 3.498 1.026 -2.100; C 2.927 1.546 -0.792; O 1.744 0.924 -0.453; H 2.789 1.188 -2.916; H 3.695 -0.047 -2.030; H 4.434 1.530 -2.355; H 2.784 2.636 -0.881; H 3.682 1.407 -0.001"}}, {"species": "Ca(OH)(OEt)", "name": "ethoxo(hydroxo)calcium", "formula": "C2H6CaO2", "spin": "singlet", "starts_relaxed": {"by the learned potential": 32, "by DFT, until clearly higher": 2}, "in_PBE0-D3(BJ)": {"bonds_to_the_centre": [{"ligand": "OH", "count": 1, "distances_Å": {"Ca–O": 2.023}, "bond_order": 0.37, "relaxed_force_constant_N_per_m": 242, "ligand's_intrinsic_charge_e": -0.96}, {"ligand": "OEt", "count": 1, "distances_Å": {"Ca–O": 2.026}, "bond_order": 0.35, "relaxed_force_constant_N_per_m": 237, "ligand's_intrinsic_charge_e": -0.95}], "angles_degrees": {"O–Ca–O": [179]}, "centre's_charge_e": {"intrinsic": 1.91, "Bader": 1.64}, "dipole_moment_D": 0.58, "highest_filled_level_eV": -6.55, "orbital_gap_eV": 5.33, "zero_point_energy_kJ_per_mol": 214.0, "entropy_at_298_K_J_per_mol_K": 368, "strongest_harmonic_infrared_bands_[cm⁻¹,km/mol]": [[422, 270], [600, 361], [1215, 362], [2941, 142], [3109, 95]], "atoms_Å": "Ca 0.000 0.000 0.000; O -0.935 1.063 -1.445; H -1.375 1.564 -2.123; C 0.529 -2.678 3.189; C 1.523 -1.784 2.467; O 0.932 -1.052 1.459; H 1.014 -3.251 3.985; H -0.268 -2.079 3.636; H 0.072 -3.383 2.490; H 2.335 -2.414 2.067; H 1.997 -1.118 3.207"}}, {"species": "C2H4", "name": "ethylene", "formula": "C2H4", "smiles": "C=C", "spin": "singlet"}], "run_times": ["search over shapes, conformers and spins, with the learned potential OrbMol-v2, 3 runs (6 to 17 atoms): 14 to 81 s each on 4 vCPUs (AMD EPYC).", "PBE0-D3(BJ) relaxations and vibrations, in the DFT code (17 atoms): 148 s on 8 vCPUs (AMD EPYC).", "single points in four functionals, with PBE0's charges and bond orders, in the DFT code, 2 runs (17 atoms): 90 to 221 s each on 8 vCPUs (AMD EPYC).", "PBE0-D3(BJ) relaxations and vibrations, in the DFT code, 2 runs (6 to 11 atoms): 10 to 116 s each on 4 vCPUs (AMD EPYC).", "single points in four functionals, with PBE0's charges and bond orders, in the DFT code, 2 runs (6 to 11 atoms): 17 to 59 s each on 4 vCPUs (AMD EPYC).", "CCSD(T) in a triple-zeta basis, and MP2 in a quadruple-zeta one, in the DFT code, 3 runs (11 to 17 atoms): 30 to 213 s each on 16 vCPUs (AMD EPYC).", "CCSD(T) in a triple-zeta basis, and MP2 in a quadruple-zeta one, in the DFT code (6 atoms): 5 s on 4 vCPUs (AMD EPYC).", "search for the saddle point, with the learned potential OrbMol-v2 (17 atoms): 186 s on 4 vCPUs (AMD EPYC).", "PBE0-D3(BJ) saddle search and vibrations, in the DFT code (17 atoms): 76 s on 8 vCPUs (AMD EPYC)."]}